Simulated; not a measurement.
{"guest": "F", "face": "θ-CuAl₂(001)", "about": "F on the face and between the atoms under it. That bears on whether it gathers at the face of a growing film of CuAl2, or is buried in it. The face was cut from the crystal with a = 6.04, c = 4.87 Å, with Al outermost.", "coverage": "7 F atoms in the cell, or 9.6 on each nm². One goes under the face while the others stay on their sites.", "method": "Plane-wave PAW DFT in VASP 6.6.1, with its usual datasets at 450 eV. rev-vdW-DF2 made the structures, from the proposals of the learned potential PET-MAD. RPBE, BEEF-vdW and r²SCAN+rVV10 are single points on those, with all lengths scaled to each one's own lattice. The face is an ideal one, in a small cell with no other defect, and energies are electronic unless they say otherwise. The slab is Al48Cu20, 11.9 Å thick with its lowest 24 atoms held, in a cell of 0.73 nm² by 25.7 Å. Its k-mesh is 3×3 for structures and 4×4 shifted for energies, which are extrapolated from a Gaussian smearing of 0.2 eV, and have a dipole correction. The slab's runs have no spin, and each state was tested for a magnet from one start in rev-vdW-DF2. Against rev-vdW-DF2's, lengths are +1.1% in RPBE, +0.4% in BEEF-vdW, -1.1% in r²SCAN+rVV10. A depth is measured from the surface that a ball of radius 4 Å traces as it rolls over the film's nuclei. An atom is on the face where that is negative, shallow down to 2.15 Å, and deep from there to 5 Å.", "search": "PET-MAD relaxed 64 layers on the lone atom's sites, and DFT 3 of them. The layer is the lowest whose atoms all stay apart and on the face. It was then lowered by 1 move of a single atom to a better site on the face. The atom that goes under is PET-MAD's most weakly bound, among those whose removal moves no other by over 0.9 Å, if there are any. PET-MAD relaxed 480 starts of that atom, on the face and under it, and found 44 minima that leave the other atoms on their sites. DFT relaxed the lowest few of each zone, and also started in up to three shallow holes where PET-MAD has no minimum. A zone's state is the lowest that ended there. Any structure in which whole planes of the film had slid was set aside, even if lower, since these values are for the unfaulted film. PET-MAD then tried 96 bands between near minima, and 48 pushes of the atom. A top is the highest saddle that DFT converged on the lowest route that was found between two states, and was followed down on both sides. A route may begin at any site on the face whose depth is less than −0.8 Å, since moves along the face are taken to be easier. A lower state or route may exist, and a hop this near the face needn't have the bulk's barrier. Last, as a test, each buried state with a film atom over 0.6 Å off its clean site was shaken at random, by about 0.08 Å an atom, and relaxed again. One such shake can miss an unstable state.", "known_errors": ["Our check against measurements, mostly quoted ones, had only lone atoms in pure metals, with no halogen and only two on a lattice site. It added the interstitials' zero-point energies. For the deepest H's energy against the enthalpy of solution in the bulk, in 14 cases (H), rev-vdW-DF2 was off by a mean 0.11 eV (24% of their mean size), and by 21% in the changes between them, which met our mark. The first figure is 42% in RPBE, 52% in BEEF-vdW and 23% in r²SCAN+rVV10. For the face's state against the deepest, beside the enthalpy of segregation, in 15 cases (C, S, Si and H), rev-vdW-DF2 was off by a mean 0.29 eV (23% of their mean size), and by 56% in the changes between them, which missed our mark. The first figure is 25% in RPBE, 25% in BEEF-vdW and 30% in r²SCAN+rVV10. Those on a lattice site were off by 0.70 eV (50%) and 0.75 eV (79%), against measurements that we had marked beforehand as weak.", "For the barriers against measured ones, most of which are of diffusion in the bulk and were set beside the inner hop's, in 15 cases (C, H, N and O), rev-vdW-DF2 was off by a mean 0.24 eV (18% of their mean size), and by 34% in the changes between them, which missed our mark. The first figure is 17% in RPBE, 19% in BEEF-vdW and 19% in r²SCAN+rVV10.", "In random samples, the differences between a case's states and tops moved by a mean 0.01 eV (1% of their mean size) and at most 0.10 eV, in 174 cases, with two more k-points each way in rev-vdW-DF2. Lone atoms' formation energies then moved by a mean 0.01 eV (1% of their mean size) and at most 0.14 eV, in 171 cases. The Bader charges' grid wasn't tested.", "Our DFT code, a second code with its own datasets, differed on the energies between states and tops by a mean 0.02 eV (1% of their mean size) and at most 0.14 eV, in 122 cases, and in r²SCAN+rVV10 by a mean 0.02 eV (1% of their mean size) and at most 0.15 eV, in 122 cases. It didn't repeat the formation energies.", "On lattice sites, a larger slab moved those differences in rev-vdW-DF2 by a mean 0.11 eV (13% of their mean size) and at most 0.53 eV, in 18 cases, and the formation energies by a mean 0.09 eV (5% of their mean size) and at most 0.59 eV, in 20 cases.", "Between the atoms, a larger slab moved those differences in rev-vdW-DF2 by a mean 0.08 eV (4% of their mean size) and at most 0.37 eV, in 9 cases, and the formation energies by a mean 0.05 eV (4% of their mean size) and at most 0.20 eV, in 9 cases.", "With three times the starts, on the same potential, 1 of 119 states and 1 of 15 tops were new or over 0.05 eV lower."], "states": {"on the face": {"mean_formation_energy_eV": {"from": "HF less ½ H2, in the gas", "rev-vdW-DF2": -1.89, "RPBE": -1.6, "BEEF-vdW": -1.88, "r²SCAN+rVV10": -2.05, "range": "0.45 eV, 24% of their mean size", "signs": "agree"}, "in_rev-vdW-DF2": {"depth_Å": -1.08, "height_over_the_clean_face's_outermost_atoms_Å": 1.03, "nearest_neighbours_Å": {"Al": [1.83, 1.84]}, "nearest_other_guest_Å": 2.54, "bader_charge_e": -0.94, "largest_move_of_a_film_atom_Å": 2.48, "strain_energy_of_the_film_without_its_guests_on_the_structures_mesh_eV": 2.99, "wavenumbers_cm-1": "156 294 464", "it_and_its_neighbours_Å": "F 0.00 0.00 1.03; Al -0.13 -1.66 0.28; Al 0.03 1.69 0.31; F -3.69 2.06 2.13; F -4.19 -3.99 1.12; F -1.83 4.09 2.06; F -0.32 -2.38 1.92; F 0.00 2.36 1.97; F 0.60 -4.18 3.66"}}, "shallow": {"in_rev-vdW-DF2": {"depth_Å": 1.69, "height_over_the_clean_face's_outermost_atoms_Å": -1.62, "nearest_neighbours_Å": {"Al": [1.81, 1.85]}, "nearest_other_guest_Å": 2.83, "bader_charge_e": -1.02, "largest_move_of_a_film_atom_Å": 2.5, "strain_energy_of_the_film_without_its_guests_on_the_structures_mesh_eV": 3.46, "wavenumbers_cm-1": "176 185 468", "it_and_its_neighbours_Å": "F 0.00 0.00 -1.62; Al -1.66 0.11 -2.32; Al 1.83 0.16 -1.84; F 0.42 -1.95 1.96; F 0.10 0.61 1.14; F 2.41 -0.04 2.11; F 4.00 2.04 1.89; F 4.18 -1.90 1.97; F -3.75 0.15 3.68"}}, "deep": {"in_rev-vdW-DF2": {"depth_Å": 2.21, "height_over_the_clean_face's_outermost_atoms_Å": -1.47, "nearest_neighbours_Å": {"Al": [1.87, 1.87]}, "nearest_other_guest_Å": 3.75, "bader_charge_e": -1.04, "largest_move_of_a_film_atom_Å": 2.55, "strain_energy_of_the_film_without_its_guests_on_the_structures_mesh_eV": 3.47, "wavenumbers_cm-1": "166 189 406", "it_and_its_neighbours_Å": "F 0.00 0.00 -1.47; Al 0.07 1.74 -2.15; Al 0.08 -1.73 -2.18; F -3.46 -2.23 2.22; F -4.08 0.20 1.17; F -1.64 -0.15 1.90; F -0.08 1.91 1.85; F 0.06 -2.02 1.91; F 0.52 0.01 3.76"}}}, "barriers": {"rates": "By transition-state theory for one atom, at kT/h over the highest in free energy of the top and the two states, with no tunnelling or count of equivalent paths. Only that atom vibrates, harmonically and as in rev-vdW-DF2, with modes under 50 cm⁻¹ raised to that. At a top it has the two modes across its own motion.", "°C": [200, 300, 400], "from the face to the shallow state": {"route": "PET-MAD's route has 3 saddles, of which DFT tried the highest 3.", "inward": {"rev-vdW-DF2_zero_point_change_to_the_top_eV": -0.02, "rev-vdW-DF2_prefactor_at_300_°C_per_s": "5.2e+12"}, "outward": {"no_single_barrier_or_rate": "In rev-vdW-DF2 on the structures' mesh, the route passes a minimum 0.33 eV under this state, at a depth of 0.6 Å, from which it has to climb 0.52 eV. That minimum would hold the atom, and the top's height wouldn't give the time that this way takes.", "top_over_this_state_eV": {"rev-vdW-DF2": 0.35, "RPBE": 0.36, "BEEF-vdW": 0.34, "r²SCAN+rVV10": 0.35, "range": "0.02 eV, 6% of their mean size"}}, "top_in_rev-vdW-DF2": {"depth_Å": 1.04, "height_over_the_clean_face's_outermost_atoms_Å": -0.92, "nearest_neighbours_Å": {"Al": [1.88, 1.9]}, "nearest_other_guest_Å": 2.38, "bader_charge_e": -1.03, "largest_move_of_a_film_atom_Å": 2.34, "strain_energy_of_the_film_without_its_guests_on_the_structures_mesh_eV": 3.58, "wavenumbers_cm-1": "247 350", "it_and_its_neighbours_Å": "F 0.00 0.00 -0.92; Al 1.17 -0.48 -2.32; Al 0.59 -0.86 0.67; F -0.57 -1.97 1.50; F -0.25 0.70 1.34; F 1.75 -0.65 2.02; F 3.29 1.35 1.81; F 3.43 -2.52 1.91; F 4.11 -0.52 3.64"}, "minima_on_its_two_sides_in_rev-vdW-DF2": {"outer": {"is": "with one of the film's atoms moved by over 1.5 Å", "depth_Å": 0.63, "eV_against_the_top_on_the_structures_mesh": -0.71}, "inner": {"is": "with one of the film's atoms moved by over 1.5 Å", "depth_Å": 1.5, "eV_against_the_top_on_the_structures_mesh": -0.35}}}, "from the shallow state to the deep state": {"route": "PET-MAD's route has 6 saddles, of which DFT tried the highest 4. DFT tried the tops of 3 routes.", "inward": {"no_single_barrier_or_rate": "In rev-vdW-DF2 on the structures' mesh, the route passes a minimum 0.44 eV under this state, at a depth of 0.2 Å, from which it has to climb 1.01 eV. That minimum would hold the atom, and the top's height wouldn't give the time that this way takes.", "top_over_this_state_eV": {"rev-vdW-DF2": 0.57, "RPBE": 0.61, "BEEF-vdW": 0.59, "r²SCAN+rVV10": 0.75, "range": "0.18 eV, 29% of their mean size"}}, "outward": {"no_single_barrier_or_rate": "In rev-vdW-DF2 on the structures' mesh, the route passes a minimum 0.55 eV under this state, at a depth of 0.2 Å, from which it has to climb 0.81 eV. That minimum would hold the atom, and the top's height wouldn't give the time that this way takes.", "top_over_this_state_eV": {"rev-vdW-DF2": 0.44, "RPBE": 0.44, "BEEF-vdW": 0.42, "r²SCAN+rVV10": 0.52, "range": "0.10 eV, 22% of their mean size"}}, "top_in_rev-vdW-DF2": {"depth_Å": 1.47, "height_over_the_clean_face's_outermost_atoms_Å": -0.8, "nearest_neighbours_Å": {"Al": [1.83, 2.18]}, "nearest_other_guest_Å": 3.0, "bader_charge_e": -1.02, "largest_move_of_a_film_atom_Å": 2.62, "strain_energy_of_the_film_without_its_guests_on_the_structures_mesh_eV": 3.92, "wavenumbers_cm-1": "176 355", "it_and_its_neighbours_Å": "F 0.00 0.00 -0.80; Al 0.38 1.00 -2.29; Al 1.90 -0.61 0.09; F -3.67 -2.06 1.50; F -3.42 0.56 1.09; F -1.35 -0.70 1.87; F 0.19 1.28 1.90; F 0.27 -2.60 2.02; F 0.73 -0.60 3.86"}, "minima_on_its_two_sides_in_rev-vdW-DF2": {"outer": {"is": "with one of the film's atoms moved by over 1.5 Å", "depth_Å": 0.81, "eV_against_the_top_on_the_structures_mesh": -0.75}, "inner": {"is": "with one of the film's atoms moved by over 1.5 Å", "depth_Å": 2.3, "eV_against_the_top_on_the_structures_mesh": -0.36}}}}, "doubts": ["Some of these results are doubtful; see the notes after them."], "notes_on_the_results": {"doubts": ["The layer has rebuilt the face, with one of the film's atoms 2.5 Å off its clean site. The film's sites are counted from that form, and other such forms may be lower.", "The shallow state has a whole plane of the film shifted sideways by 0.3 Å, so its energy may depend on the slab's size.", "The shallow state isn't the lowest that was found. A structure with one of the film's atoms moved by over 1.5 Å lies 0.33 eV lower, in rev-vdW-DF2 on the structures' mesh, and such structures weren't sought for themselves.", "The top before the shallow state has a whole plane of the film shifted sideways by 0.4 Å, so its energy may depend on the slab's size.", "The top before the deep state has a whole plane of the film shifted sideways by 0.5 Å, so its energy may depend on the slab's size.", "The top before the deep state has a minimum on its outer side that lies 0.18 eV under that side's state, so the barrier from there is that much higher."]}, "run_times": ["rev-vdW-DF2 single points on a crystal at several volumes in VASP (6 atoms): 532 s on 16 vCPUs (AMD EPYC).", "RPBE single points on a crystal at several volumes in VASP (6 atoms): 125 s on 16 vCPUs (AMD EPYC).", "BEEF-vdW single points on a crystal at several volumes in VASP (6 atoms): 625 s on 16 vCPUs (AMD EPYC).", "r²SCAN+rVV10 single points on a crystal at several volumes in VASP (6 atoms): 693 s on 16 vCPUs (AMD EPYC).", "a search with the learned potential PET-MAD, 11 runs (68 to 75 atoms): 17 to 7,047 s each on 16 vCPUs (AMD EPYC, Intel Xeon).", "rev-vdW-DF2 relaxation of a slab in VASP, with the learned potential PET-MAD choosing the steps, 25 runs (68 to 75 atoms): 364 to 1,597 s each on 16 vCPUs (AMD EPYC, Intel Xeon).", "rev-vdW-DF2 single point on a slab in VASP, with Bader's charges by critic2, 11 runs (68 to 75 atoms): 382 to 702 s each on 16 vCPUs (AMD EPYC, Intel Xeon).", "RPBE, BEEF-vdW and r²SCAN+rVV10 single points on a slab in VASP, 6 runs (68 to 75 atoms): 1,686 to 3,579 s each on 16 vCPUs (AMD EPYC, Intel Xeon).", "rev-vdW-DF2 test for spin in VASP (68 atoms): 2,000 s on 16 vCPUs (AMD EPYC).", "rev-vdW-DF2 test for spin, force constants of a guest, and single point without it in VASP, 6 runs (75 atoms): 1,753 to 2,693 s each on 16 vCPUs (AMD EPYC, Intel Xeon).", "rev-vdW-DF2 search for a saddle in VASP, with the learned potential PET-MAD choosing the steps, 9 runs (75 atoms): 1,089 to 2,254 s each on 16 vCPUs (AMD EPYC, Intel Xeon).", "rev-vdW-DF2 relaxations from a saddle's two sides in VASP, with the learned potential PET-MAD choosing the steps, 2 runs (75 atoms): 2,480 to 3,263 s each on 16 vCPUs (AMD EPYC).", "rev-vdW-DF2 relaxation of a molecule, and its single points in four functionals, in VASP, 2 runs (2 atoms): 132 to 278 s each on 16 vCPUs (AMD EPYC, Intel Xeon)."]}